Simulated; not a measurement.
{"formula": "BiMoS", "space_group": "C2/m", "property": "plasma frequency and Fermi velocity", "method": {"name": "r²SCAN+rVV10", "program": "The DFT code and BoltzTraP2 26.3.1", "known_error": "In our tests on 28 metals, its plasma frequencies missed the measured ones by 13% in the median and were mostly too high, most of all in the magnets Fe and FeSn, at 1.7 and 2.6 times the measured."}, "notes": ["BoltzTraP2 interpolated the bands from 432 irreducible k-points. The sums over the Fermi surface are at 300 K, without spin–orbit coupling. The plasma frequency is Drude's, unscreened. All electrons are taken to have one mean free path λ, which isn't calculated. Correlations that make electrons heavier are left out."], "values": {"plasma_frequency_eV": 3.44, "rms_fermi_velocity_1e5_m_per_s": 6.41, "resistivity_times_mean_free_path_1e-16_ohm_m2": 27.9, "lowest_plasma_frequency_eV": 2.28, "highest_plasma_frequency_eV": 4.35, "resistivity_times_mean_free_path_along_best_axis_1e-16_ohm_m2": 19.5, "resistivity_times_mean_free_path_along_worst_axis_1e-16_ohm_m2": 53.1}, "structure": {"cell": {"a": 13.022, "b": 3.24, "c": 6.702, "beta": 111.49}, "sites": [["Bi", "4i", 0.1248, 0, 0.4748], ["Mo", "4i", 0.2382, 0, 0.1528], ["S", "4i", 0.3906, 0, 0.042]], "relaxed_in": "r²SCAN+rVV10", "starting_structure": "a calculated one from the Alexandria database"}, "ground_state": {"method": "r²SCAN+rVV10", "program": "dft", "energy_above_hull_meV_per_atom": 56, "magnetic_order": "none"}, "notes_on_the_results": {"notes": ["The plasma frequency is 4.35 eV at 10° from a, 3.36 along b and 2.28 at 10° from the normal to the ab plane, with a root mean square of 3.44. On their own k-mesh, these sums have 0.24 states per eV and atom at the Fermi level.", "The resistivity times λ is 19.5 × 10⁻¹⁶ Ω m² at 9° from a, 26.9 along b and 53.1 at 9° from the normal to the ab plane, with a harmonic mean of 27.9."]}, "run_times": {"this_property": ["r²SCAN+rVV10 single point with band energies, 3 runs (6 atoms, 384 k-points): from 11 s (bands at 432 k-points) to 18 s (bands at 320 k-points) on 16 vCPUs (Intel Xeon), summing to 46 s.", "BoltzTraP2, band interpolation and Boltzmann transport, 2 runs (6 atoms, 3 bands): 4 s (162 irreducible k-points) and 4 s (432 irreducible k-points) on 4 vCPUs (AMD EPYC).", "Together these used 13 vCPU-minutes."]}}